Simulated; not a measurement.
{"formula": "C13H14BrNO", "space_group": "P-1", "property": "effective masses", "method": {"name": "r²SCAN+rVV10 without spin–orbit coupling or phonons, as the bare bands' conductivity masses, averaged over each edge's carriers at 300 K", "program": "The DFT code and BoltzTraP2 26.3.1"}, "notes": ["A carrier's mass is the harmonic mean over directions.", "The distance to the next band is the least at one k-point, among the states within 0.1 eV of the edge.", "A density-of-states mass gives the effective density of states at 300 K, and can lie under the conductivity mass where a band isn't parabolic.", "Values are capped at 50 mₑ. A heavier mass is only rough, and the interpolation's noise can make it far too light.", "Coordinates of k are in the reciprocal axes of the conventional cell.", "The remaining notes are on the crystal's structure and ground state.", "In a crystal of molecules, the gap in r²SCAN+rVV10 was typically 35 to 45% narrower than by G₀W₀ in our tests."], "caution": "Some of these results are doubtful; see the notes after them.", "structure": {"cell": {"a": 6.832, "b": 7.397, "c": 12.062, "alpha": 99.2, "beta": 99.67, "gamma": 103.11}, "sites": [["C", "2i", 0.044, 0.2102, 0.2931], ["C", "2i", 0.0733, 0.7621, 0.8188], ["C", "2i", 0.1776, 0.0761, 0.268], ["C", "2i", 0.2348, 0.2247, 0.0984], ["C", "2i", 0.259, 0.3112, 0.9106], ["C", "2i", 0.2536, 0.285, 0.7015], ["C", "2i", 0.3321, 0.1601, 0.2006], ["C", "2i", 0.3261, 0.6806, 0.2644], ["C", "2i", 0.3362, 0.2446, 0.0079], ["C", "2i", 0.3454, 0.2743, 0.6073], ["C", "2i", 0.3671, 0.306, 0.8128], ["C", "2i", 0.4218, 0.6763, 0.1716], ["C", "2i", 0.4447, 0.7091, 0.3739], ["H", "2i", 0.0073, 0.3226, 0.0289], ["H", "2i", 0.0667, 0.8471, 0.6574], ["H", "2i", 0.0812, 0.9395, 0.2171], ["H", "2i", 0.0903, 0.2744, 0.6883], ["H", "2i", 0.1381, 0.6401, 0.8057], ["H", "2i", 0.1401, 0.347, 0.3442], ["H", "2i", 0.2007, 0.8887, 0.8573], ["H", "2i", 0.1613, 0.6609, 0.2488], ["H", "2i", 0.2586, 0.0488, 0.3472], ["H", "2i", 0.2552, 0.2547, 0.5214], ["H", "2i", 0.3272, 0.6513, 0.0861], ["H", "2i", 0.4186, 0.0602, 0.1726], ["H", "2i", 0.4457, 0.2857, 0.2557], ["H", "2i", 0.4775, 0.2007, 0.0131], ["O", "2i", 0.0975, 0.3686, 0.8997], ["N", "2i", 0.0567, 0.2681, 0.0981], ["Br", "2i", 0.3131, 0.725, 0.5011]], "relaxed_in": "r²SCAN+rVV10", "starting_structure": "a measured one from the Crystallography Open Database"}, "values": {"electron_mass_mₑ": 6.2, "electron_masses_by_direction_mₑ": {"at 10° from [11−1]": 2.9, "at 32° from [1−11]": 10, "at 28° from [011]": 22}, "electron_density_of_states_mass_mₑ": 8.6, "effective_density_of_conduction_states_at_300_K_per_cm3": 6.3e+20, "conduction_bottom_at": "zone-boundary point k = (0, 0, 0.5)", "distance_to_the_next_conduction_band_eV": 0.02, "hole_mass_mₑ": 41, "hole_masses_by_direction_mₑ": {"at 4° from [110]": 20, "at 11° from [1−1−1]": "over 50", "at 21° from [1−11]": "over 50"}, "hole_density_of_states_mass_mₑ": 16, "effective_density_of_valence_states_at_300_K_per_cm3": 1.5e+21, "valence_top_at": "near k = (0.29, −0.33, 0.29)", "distance_to_the_next_valence_band_eV": 0.07}, "ground_state": {"method": "r²SCAN+rVV10", "program": "dft", "energy_above_hull_meV_per_atom": 197, "magnetic_order": "none"}, "notes_on_the_results": {"notes": ["Holes, whose edge lies at a point near k = (0.29, −0.33, 0.29): 19.5 mₑ at 4° from [110], 60 at 11° from [1−1−1] and 170 at 21° from [1−11], with a harmonic mean of 40.7. Their density-of-states mass, with all bands and valleys, is 15.6 mₑ. At the edge's own wavevector, the next band lies 0.10 eV lower. Among the states within 0.1 eV of the edge, that vertical distance falls to about 0.07 eV.", "HSE06 puts the valence top near k = (0.17, −0.33, 0.17), so the holes' masses may differ from these."], "on_the_method": {"known_error": "We have no test on crystals of molecules or on bands as narrow as its electrons' and holes', whose masses depend strongly on the functional, and whose real carriers often hop as small polarons."}}, "run_times": {"this_property": ["r²SCAN+rVV10 single point with band energies, 6 runs (60 atoms, 18 k-points): from 14 s (bands at 2 k-points) to 51 s (bands at 320 k-points) on 16 vCPUs, summing to 3.5 min.", "BoltzTraP2, band interpolation and Boltzmann transport (60 atoms, 4 bands, 395 irreducible k-points): 4 s on 4 vCPUs (AMD EPYC).", "Together these used 57 vCPU-minutes."]}}